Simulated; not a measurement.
{"material": "amorphous Hf₇₂Ti₂₈ oxide", "nominal_atomic_percent": {"Hf": 24.0, "O": 66.67, "Ti": 9.33}, "how_its_cells_were_made": "The learned potential PET-MAD-S 1.6 cooled 6 melts of about 100 atoms (starting temperature 4200 to 4500 K) at 93 to 99 K/ps, with its pressure corrected to DFT's, to 45% of their starting temperature, and then to 300 K in a few ps. VASP, in r²SCAN+rVV10 without spin, then relaxed each glass's atoms and volume at 0 K. Springs kept the hot anions from pairing. So fast a quench leaves more disorder than a real glass has, and the composition may really crystallise or unmix.", "cell": "Number 2 of 6. One cell's values scatter about the glass's.", "atoms_in_the_cell": {"Hf": 24, "O": 68, "Ti": 10}, "structure": {"method": "A learned potential's quench, last relaxed in r²SCAN+rVV10 by our DFT code.", "cubic_cell_side_angstrom": 10.538, "positions_angstrom": {"Hf": [[8.06, 5.32, 3.4], [4.31, 0.85, 9.97], [0.52, 3.22, 8.16], [1.72, 6.4, 0.35], [6.41, 2.27, 5.47], [1.82, 1.17, 4.11], [7.38, 0.15, 0.57], [1.3, 4.46, 3.22], [3.04, 3.59, 6.21], [4.44, 4.14, 9.51], [9.54, 3.1, 5.25], [5.12, 7.84, 10.1], [5.5, 5.63, 5.61], [8.19, 4.89, 8.12], [0.53, 10.27, 10.07], [8.97, 3.12, 0.52], [7.96, 8.43, 8.09], [5.19, 9.31, 6.59], [2.64, 9.18, 1.76], [9.57, 0.1, 6.17], [5.26, 0.03, 2.86], [7.51, 8.52, 4.17], [2.79, 7.51, 4.98], [9.18, 7.87, 0.48]], "O": [[9.9, 4.11, 9.52], [8.09, 1.72, 9.93], [4.61, 7.38, 6.02], [1.24, 9.94, 8.16], [5.49, 1.45, 1.25], [5.72, 9.61, 4.54], [3.25, 1.58, 5.52], [9.37, 10.16, 0.62], [9.03, 6.97, 4.2], [8.12, 6.38, 1.45], [3.26, 2.6, 0.12], [6.15, 0.14, 9.53], [9.73, 8.53, 6.74], [1.62, 4.62, 7.26], [7.39, 8.66, 10.42], [9.45, 8.64, 2.35], [3.28, 9.46, 5.87], [4.99, 4.58, 3.3], [4.08, 4.95, 7.66], [2.66, 5.33, 1.96], [1.78, 7.33, 6.75], [3.35, 7.41, 0.84], [5.22, 2.4, 8.94], [0.5, 1.8, 10.01], [7.64, 4.02, 1.85], [3.53, 7.47, 8.88], [1.38, 3.24, 4.87], [0.5, 3.4, 1.5], [1.2, 6.25, 4.19], [2.6, 4.99, 9.73], [8.33, 10.53, 7.86], [2.35, 2.2, 7.77], [7.35, 2.97, 7.45], [7.26, 8.64, 6.16], [6.53, 6.59, 4.07], [5.05, 3.62, 5.88], [10.34, 1.51, 3.96], [1.04, 8.51, 0.58], [0.93, 0.51, 2.03], [8.27, 1.5, 5.36], [9.66, 4.35, 6.86], [5.94, 8.41, 8.3], [6.0, 0.76, 6.76], [3.27, 0.05, 3.09], [3.34, 5.43, 5.11], [1.08, 0.09, 5.68], [8.51, 6.69, 9.06], [5.63, 5.88, 9.66], [4.65, 9.57, 0.94], [2.77, 2.69, 2.7], [1.47, 8.65, 3.49], [9.07, 9.85, 4.37], [0.92, 6.73, 9.02], [5.5, 1.91, 3.67], [3.88, 7.73, 3.24], [8.57, 1.5, 1.95], [7.58, 3.94, 4.82], [10.25, 1.9, 6.91], [7.12, 9.8, 2.43], [0.17, 6.36, 1.69], [7.49, 4.2, 9.93], [5.7, 6.85, 1.38], [9.84, 8.76, 9.23], [3.91, 10.43, 8.16], [9.85, 4.39, 3.66], [2.47, 0.16, 0.2], [5.14, 4.25, 0.92], [6.94, 5.82, 6.94]], "Ti": [[4.32, 6.21, 2.37], [1.7, 2.09, 0.97], [4.67, 3.05, 2.31], [2.62, 6.14, 8.04], [2.57, 0.39, 6.94], [0.06, 7.43, 3.27], [0.56, 8.2, 7.84], [9.6, 0.2, 2.68], [6.77, 5.34, 0.63], [6.99, 1.41, 8.3]]}}, "density": {"method": "The volume that VASP's r²SCAN+rVV10 gave after the learned potential's quench.", "known_error": "It was 4% from the measured density (root mean square) in 45 oxide glasses and dense films.", "g_per_cm3": 8.3}, "thermal_conductivity": {"method": "Calculated by the harmonic theory of Allen and Feldman, in r²SCAN+rVV10 without spin, by our plane-wave PAW DFT code. That relaxed the cell's atoms again at its volume, to 0.003 eV/Å, and found its force constants by perturbation theory, at 500 eV and Γ. They were interpolated to 4×4×4 wavevectors, with the long-ranged forces of the Born charges. A mode's diffusivity sums its couplings to the others by the heat flux, and we gave that sum's delta function a Gaussian's standard deviation of 1.2 meV, which is four spacings of the lower half of the modes. The modes have Bose–Einstein statistics, and the structure is frozen at every temperature. Anharmonicity, the long free paths of sound waves, any electrons' heat and a film's interfaces are left out.", "known_error": "It usually reads low, and it failed its check on films. For about 55 bulk oxide glasses at room temperature, it gave a median 0.8 of the measured value, and 0.65 to 1.1 for eight in ten. About a quarter of those were measured as diffusivities, which we multiplied by our own heat capacities. For 19 oxide and nitride films the median was 0.8 too, but that range was 0.5 to 1.6, and it predicted the changes between one laboratory's films no better than assuming none. In–Zn and In–Ga–Zn oxides read 0.45 to 0.75, and no oxide of Hf or Zr could be checked. Other temperatures are nearly unchecked, and the cold values can be much lower still, as Si₃N₄'s was at 100 K.", "at_300_k_w_per_m_k": 0.902, "along_x_y_and_z_at_300_k_w_per_m_k": [0.921, 0.931, 0.854], "by_temperature_w_per_m_k": {"100 K": 0.403, "150 K": 0.581, "200 K": 0.721, "250 K": 0.826, "300 K": 0.902, "400 K": 0.999, "500 K": 1.05, "600 K": 1.09}}, "dielectric_response": {"method": "Perturbation theory in r²SCAN+rVV10 by our DFT code, on a shifted 2×2×2 mesh, with the ions' part from the harmonic modes at Γ. One soft mode can dominate that part in a cell.", "known_error": "These weren't themselves checked against measurements. In 356 oxide cells both constants were a median 2% above those of a method in VASP, whose static constant erred by about 25% against measured oxides. That one was 1.6 to 1.8 times too high for five of nine films with much La or Zr, and only 0.4 to 0.6 of the four highest measured constants, those of Nb₂O₅, SrTa₂O₆, LaLuO₃ and a bismuth borate.", "electronic_dielectric_constant": 4.93, "static_dielectric_constant": 24.1, "mean_born_charges_e": {"Hf": 5.19, "O": -2.56, "Ti": 4.95}}, "run_times": ["r²SCAN+rVV10 relaxation, perturbation theory with a field and Allen–Feldman sums in our DFT code (102 atoms): 904 s on 16 vCPUs (AMD EPYC)."]}